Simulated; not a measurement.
{"formula": "MgTiO3", "space_group": "R3c", "property": "point defect", "of": {"defect": "Nb on Ti's site"}, "method": {"name": "HSE06 supercell at one k-point, with the atoms held where r²SCAN left them after a search in PBEsol, and corrected for its size", "program": "VASP 6.6.1, with our DFT code for the band gap and the permittivities, and pydefect 0.10.1 for the correction", "known_error": "Twenty donors' levels were 0.13 eV from measured ones on average, but the eight deeper than 0.1 eV were 0.3 off and the worst 1.2."}, "notes": ["Charges from +1 to −1 were calculated, in a supercell of 80 atoms whose images lie 10.1 Å apart. There, at one mean-value k-point, away from Γ, VASP relaxed nine defect structures with PBEsol, and then, with r²SCAN, the best at each charge that the defect held. A relaxation stops, often at its first step in the second functional, once it is predicted to gain under 4 meV more in the first or 8 meV in the second, and that gain is counted. One that runs out of steps may have up to 50 meV left. The size correction (after Kumagai and Oba) uses a static permittivity of 17 to 24 by axis.", "Only the nearest neighbours are listed, so longer bonds may be left out.", "In such a compound of Ti, HSE06's gap may be too wide as well as too narrow, and the levels' depths err with it.", "The remaining notes are on the crystal's structure and ground state.", "In a wide-gap oxide of Ti, V, Nb, Ta, Mo or W, the gap in r²SCAN is typically 0 to 15% below the measured edge of absorption, by our tests."], "caution": "Some of these results are doubtful; see the notes after them.", "values": {"host_band_gap_eV": 5.11, "stable_charges": [1, 0], "transition_levels": [{"charges": "+1/0", "above_valence_band_eV": 4.4, "below_conduction_band_eV": 0.71}]}, "structure": {"cell": {"a": 5.069, "c": 13.74}, "sites": [["Mg", "6a", 0, 0, 0], ["Ti", "6a", 0, 0, 0.2141], ["O", "18b", 0.0426, 0.3465, 0.2735]], "relaxed_in": "r²SCAN", "starting_structure": "a calculated one from the Materials Cloud three-dimensional crystals database, as copied in the data set Massive Atomic Diversity"}, "ground_state": {"method": "r²SCAN", "program": "our DFT code", "energy_above_hull_meV_per_atom": 21, "magnetic_order": "none"}, "notes_on_the_results": {"notes": ["VASP then ran HSE06 on three of the defect's structures and on the perfect cell, with the atoms held. Those are the states that were stable in r²SCAN or might become so, and the hybrid hasn't tested any other charge. The valence-band top is the perfect cell's highest level, moved by r²SCAN's step from its k-point to the true top, and the gap of 5.1 eV is HSE06's by our DFT code.", "As the Fermi level rises through the gap, the defect's charge goes from +1 to 0. (+1/0) lies 4.40 eV above the valence-band top and 0.71 eV below the conduction-band bottom. No negative state was found to be stable in the gap.", "Counting from the valence-band top, the study from r²SCAN's energies, in the same gap, has (+1/0) at 4.35 eV.", "At a charge of +1, it has 6 O at 1.91 to 2.12 Å, where Ti had 6 O at 1.85 to 2.14 Å. At a charge of 0, with one unpaired electron and 75% of the atoms' spin on one Nb, it has 6 O at 1.92 to 2.16 Å, where Ti had 6 O at 1.85 to 2.14 Å.", "Where Nb has a partly filled d or f shell, its levels are less sure, since its structures and spins are r²SCAN's, and a hybrid too can misplace such a shell. At a charge of −1 the extra electrons spread widely from each of the search's usual starting structures that settled in PBEsol, whose conduction band lies too low. So four distorted starting structures were relaxed again at a k-point where that band lies 0.08 eV higher. None gave a settled structure with those electrons localised in the gap. A DX centre isn't ruled out.", "The remaining notes are on the crystal's structure and ground state.", "The crystal lies 21 meV per atom above another structure of this formula, a measured one (COD 9003758) in space group R-3."]}, "run_times": {"this_property": ["Our DFT code, r²SCAN single point (10 atoms, 108 k-points): 6 s on 4 vCPUs (AMD EPYC).", "Our DFT code, HSE06 single point with band energies (10 atoms, 4×4×4 k-mesh, bands at 4 k-points): 18 s on 16 vCPUs (AMD EPYC).", "Our DFT code, r²SCAN single point with band energies (10 atoms, 6×6×6 k-mesh, bands at 4 k-points): 10 s on 4 vCPUs (AMD EPYC).", "Our DFT code, r²SCAN DFPT Γ-point phonons, permittivity and Born charges with their ground state (10 atoms, 108 k-points, further k-points of its own for the field's response): 14 s on 16 vCPUs (AMD EPYC).", "pydefect, finite-size charge corrections, 16 runs: 2 to 4 s each on 4 vCPUs, summing to 42 s.", "Its runs, timed or not, include those on the perfect crystal, and the semilocal search for the defect's structures."]}}